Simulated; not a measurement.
{"formula": "Ni2TiGa", "space_group": "Fm-3m", "property": "relaxed structure and ground state", "method": {"name": "RPBE", "program": "dft", "in_general": "The crystal is relaxed with density functional theory in a plane-wave PAW code, using RPBE, a GGA functional, with spin. DFT starts from a learned potential's guess (PET-MAD or PET-OMat) where that lies near the starting structure, and from the starting structure too where the guess goes far. A few collinear magnetic orders are tried wherever a moment survives, and the relaxation keeps the starting symmetry unless such an order lowers it. All this is at 0 K, for perfectly ordered crystals, without zero-point energy, spin–orbit coupling, a Hubbard U or long-range dispersion forces."}, "values": {"volume_Å3_per_atom": 13.14, "density_g_per_cm3": 7.42, "formation_energy_eV_per_atom": -0.518, "band_gap_eV": 0.0, "magnetic_order": "none"}, "structure": {"cell": {"a": 5.946}, "sites": [["Ni", "8c", 0.25, 0.25, 0.25], ["Ti", "4a", 0, 0, 0], ["Ga", "4b", 0.5, 0.5, 0.5]], "relaxed_in": "RPBE", "starting_structure": "a measured one from the Crystallography Open Database", "before_relaxation": {"space_group": "Fm-3m", "cell": {"a": 5.88}, "sites": [["Ni", "8c", 0.25, 0.25, 0.25], ["Ti", "4a", 0, 0, 0], ["Ga", "4b", 0.5, 0.5, 0.5]]}}, "measured": ["Measured at an unlisted temperature: a = 5.880 Å (Dopovidi Akademii Nauk Ukrains'koi RSR, page 1329, 1962; COD 1522461). The relaxed volume is 3.4% larger."], "notes_on_the_results": {"notes": ["Relaxed Ni₂TiGa: space group Fm-3m, 4 atoms in the primitive cell, 13.14 Å³ per atom, 7.42 g/cm³", "Neighbours: Ni has 4 Ti at 2.57 Å, 4 Ga at 2.57 Å and 6 Ni at 2.97 Å. Ti has 8 Ni at 2.57 Å and 6 Ga at 2.97 Å. Ga has 8 Ni at 2.57 Å and 6 Ti at 2.97 Å.", "Formation energy: −0.518 eV per atom, from ferromagnetic fcc Ni (space group Fm-3m), hcp Ti (space group P6_3/mmc) and α-Ga (space group Cmce).", "Magnetism: no moments. No lower state came from starting with parallel or opposed spins.", "Band gap (RPBE): none, so it is a metal. The density of states at the Fermi level, averaged over about 0.1 eV, is 0.93 per eV per atom."]}, "run_times": {"this_calculation": ["RPBE single point, 16 runs: from 3 s (4 atoms, 6×6×6 k-mesh, spin-polarised) to 10 s (8 atoms, 432 k-points, spin-polarised, light settings) on 4 vCPUs, summing to 89 s.", "RPBE relaxation, 2 runs (4 atoms): 4 s (9×9×9 k-mesh, 6 steps) and 10 s (16×16×16 k-mesh, 4 steps) on 4 vCPUs.", "RPBE single point with band energies (4 atoms, 1,024 k-points, bands at 145 k-points): 5 s on 4 vCPUs (AMD EPYC).", "Together these used 7.2 vCPU-minutes."]}}